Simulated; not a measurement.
{"formula": "C10H16Ag2Br4N4", "space_group": "P2_1/c", "property": "spin–orbit splittings at the band edges", "method": {"name": "r²SCAN with spin–orbit coupling", "program": "dft", "known_error": "In our tests on 11 semiconductors with no atom heavier than tellurium, r²SCAN's split-off energies were typically 5% under the measured ones (in Carrier and Wei, arXiv:cond-mat/0403409), while its gaps are usually too narrow, and its spin splittings have had only one test against measurement (Sakano et al., arXiv:1205.3005)."}, "notes": ["The bands, and so the gap, were made self-consistent with spin–orbit coupling, with no atom moved.", "The crystal has an inversion, which with time reversal keeps every level twofold, so no band's spins are split.", "Coordinates of k are in the reciprocal axes of the conventional cell.", "The remaining notes are on the crystal's structure and ground state.", "r²SCAN+rVV10 puts Cu's and Ag's filled d levels too high, so such a compound's gap is typically 0.6 to 1.1 eV too narrow, and can close."], "values": {"r²SCAN_gap_without_the_coupling_eV": 3.2, "r²SCAN_gap_with_the_coupling_eV": 3.17, "valence_top_at": "Γ", "conduction_bottom_at": "near k = (0.5, 0.25, 0)", "valence_spin_splitting_meV": 0, "valence_spin_splitting_coefficient_α_eV_Å": 0, "conduction_spin_splitting_meV": 0, "conduction_spin_splitting_coefficient_α_eV_Å": 0}, "structure": {"cell": {"a": 8.912, "b": 12.546, "c": 8.049, "beta": 103.83}, "sites": [["Ag", "4e", 0.0849, 0.1275, 0.0251], ["C", "4e", 0.0375, 0.5417, 0.954], ["C", "4e", 0.2202, 0.6578, 0.1572], ["C", "4e", 0.3208, 0.5101, 0.0805], ["C", "4e", 0.4346, 0.5639, 0.1913], ["C", "4e", 0.4502, 0.7334, 0.3598], ["N", "4e", 0.1885, 0.5705, 0.06], ["N", "4e", 0.3695, 0.6557, 0.2361], ["H", "4e", 0.0328, 0.1138, 0.5712], ["H", "4e", 0.054, 0.5107, 0.8328], ["H", "4e", 0.138, 0.7188, 0.1687], ["H", "4e", 0.3194, 0.0649, 0.5143], ["H", "4e", 0.4744, 0.698, 0.487], ["H", "4e", 0.3772, 0.6964, 0.8536], ["H", "4e", 0.4414, 0.2547, 0.1722], ["H", "4e", 0.4455, 0.0447, 0.2556], ["Br", "4e", 0.1836, 0.2334, 0.3217], ["Br", "4e", 0.2143, 0.5687, 0.5654]], "relaxed_in": "r²SCAN+rVV10", "starting_structure": "a measured one from the Crystallography Open Database"}, "ground_state": {"method": "r²SCAN+rVV10", "program": "dft", "energy_above_hull_meV_per_atom": 219, "magnetic_order": "none"}, "notes_on_the_results": {"notes": ["Without the coupling, neither edge is a threefold level that lies clear of the other bands, so no split-off energy is given."]}, "run_times": {"this_property": ["r²SCAN single point, 2 runs (72 atoms): 11 s (12 k-points) and 26 s (48 k-points) on 16 vCPUs (AMD EPYC).", "r²SCAN single point with band energies, 3 runs (72 atoms, 12 k-points): from 17 s (bands at 8 k-points) to 39 s (bands at 55 k-points) on 16 vCPUs (AMD EPYC), summing to 77 s.", "r²SCAN+SOC single point with band energies (72 atoms, 12 k-points, with a search for the band edges over many further k-points): 44 s on 16 vCPUs (AMD EPYC).", "Together these used 42 vCPU-minutes."]}}